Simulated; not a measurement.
{"formula": "WSeS", "space_group": "P-6m2", "property": "point defect", "of": {"defect": "Se on W's site", "site": ["W", "1d", "1/3", "2/3", 0.5]}, "method": {"name": "HSE06 supercell at one k-point, with the atoms held where r²SCAN+rVV10 left them after a search in PBEsol, and corrected for its size", "program": "VASP 6.6.1, with our DFT code for the band gap and the permittivities, and pydefect 0.10.1 for the correction", "known_error": "This sort of defect wasn't checked systematically, but donors' levels deeper than 0.1 eV were 0.3 eV from measured ones on average, and anion vacancies' 0.5 eV."}, "notes": ["Charges from +2 to −2 were calculated, in a supercell of 54 atoms whose images lie 9.7 Å apart. There, at one mean-value k-point, away from Γ, VASP relaxed 21 defect structures with PBEsol, and then, with r²SCAN+rVV10, the best at each charge that the defect held. A relaxation stops, often at its first step in the second functional, once it is predicted to gain under 4 meV more in the first or 8 meV in the second, and that gain is counted. One that runs out of steps may have up to 50 meV left. The size correction (after Kumagai and Oba) uses a static permittivity of 6.0 to 14.1 by axis. Of two sites it is on the one that is lowest at a charge of +2, by 0.71 eV in PBEsol. Its other charges were started only there, and on another site its levels may differ.", "Only the nearest neighbours are listed, so longer bonds may be left out.", "The remaining notes are on the crystal's structure and ground state.", "With spin–orbit coupling a gap in r²SCAN+rVV10 is usually too narrow, so it needn't be nearer the real one than the gap without."], "caution": "Some of these results are doubtful; see the notes after them.", "structure": {"cell": {"a": 3.232, "c": 12.826}, "sites": [["W", "1a", 0, 0, 0], ["W", "1d", "1/3", "2/3", 0.5], ["Se", "2g", 0, 0, 0.3682], ["S", "2h", "1/3", "2/3", 0.1203]], "relaxed_in": "r²SCAN+rVV10", "starting_structure": "a calculated one from the Alexandria database"}, "values": {"host_band_gap_eV": 1.18, "stable_charges": [1, 0, -1], "transition_levels": [{"charges": "+1/0", "above_valence_band_eV": 0.22, "below_conduction_band_eV": 0.95}, {"charges": "0/-1", "above_valence_band_eV": 1.08, "below_conduction_band_eV": 0.09}]}, "ground_state": {"method": "r²SCAN+rVV10", "program": "our DFT code", "energy_above_hull_meV_per_atom": 13, "magnetic_order": "none"}, "notes_on_the_results": {"notes": ["VASP then ran HSE06 on five of the defect's structures and on the perfect cell, with the atoms held. Those are the states that were stable in r²SCAN or might become so, and the hybrid hasn't tested any other charge. The valence-band top is the perfect cell's highest level, moved by r²SCAN's step from its k-point to the true top, and the gap of 1.2 eV is HSE06's by our DFT code. These values leave out spin–orbit coupling, which narrows the ground state's gap by 0.11 eV.", "As the Fermi level rises through the gap, the defect's charge goes from +1 to 0, then −1. (+1/0) lies 0.22 eV above the valence-band top and 0.95 eV below the conduction-band bottom. (0/−1) lies 1.08 eV above the valence-band top and 0.09 eV below the conduction-band bottom.", "Counting from the valence-band top, the study from r²SCAN+rVV10's energies, in the same gap, has (+1/0) at 0.20 eV; (0/−1) at 0.99 eV.", "At a charge of +1, with one unpaired electron and 64% of the atoms' spin on four W, it has 4 Se at 2.50 Å and 2 W at 2.72 Å, where W had 6 Se at 2.52 Å (of which 2 Se are now 3.06 Å away), and lies 0.7 Å off the site. At a charge of 0, it has 6 Se at 2.51 to 3.03 Å and 2 W at 2.73 Å, where W had 6 Se at 2.52 Å, and lies 0.6 Å off the site. At a charge of −1, with one unpaired electron and 71% of the atoms' spin on two W, it has 6 Se at 2.51 to 3.04 Å and 2 W at 2.75 Å, where W had 6 Se at 2.52 Å, and lies 0.6 Å off the site.", "The level (0/−1) lies so near the conduction-band bottom that the charge −1 may not be stable.", "The remaining notes are on the crystal's structure and ground state.", "The crystal's relaxation began in space group P3m1 with 6 atoms in the primitive cell, and ended within 0.03 Å of the higher symmetry of space group P-6m2.", "At its size, the gap in r²SCAN+rVV10 is typically 20 to 40% too narrow, by our tests, and can be under half the real one."]}, "run_times": {"this_property": ["Our DFT code, r²SCAN single point, 2 runs (6 atoms): 5 s (98 k-points) and 6 s (432 k-points) on 4 vCPUs (AMD EPYC).", "Our DFT code, r²SCAN single point with band energies, 3 runs (6 atoms): from 6 s (243 k-points, bands at 4 k-points) to 14 s (300 k-points, bands at 124 k-points) on 4 vCPUs (AMD EPYC), summing to 28 s.", "Our DFT code, HSE06 single point with band energies (6 atoms, 243 k-points, bands at 1 k-point): 45 s on 16 vCPUs (AMD EPYC).", "Our DFT code, HSE06 single point (6 atoms, 243 k-points): 25 s on 16 vCPUs (AMD EPYC).", "Our DFT code, r²SCAN DFPT Γ-point phonons, permittivity and Born charges with their ground state (6 atoms, 300 k-points, further k-points of its own for the field's response): 20 s on 16 vCPUs (AMD EPYC).", "pydefect, finite-size charge corrections, 25 runs: 2 to 4 s each on 4 vCPUs, summing to 60 s.", "Its runs, timed or not, include those on the perfect crystal, and the semilocal search for the defect's structures."]}}